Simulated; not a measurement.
{"formula": "KMn5Br12", "space_group": "C2/m", "property": "Bader charges", "method": {"name": "r²SCAN+U+rVV10 (U = 1.7 eV on Mn), with Bader's analysis of the density", "program": "our DFT code", "known_error": "In our tests on over 100 crystals, our DFT code's and VASP's mean charges of an element differed by 0.01 e in the median, and by about 0.3 e at most, in perchlorates, where our DFT code's match a calculation with all the electrons."}, "notes": ["Sites are numbered by element in the order of the structure's list, and are given only where an element's atoms differ by 0.05 e or more.", "A Bader charge is not an oxidation state: in a salt it's usually smaller, and in an alloy it also counts how the atoms share the space.", "Our own script averages the atoms' charges, and gives any maximum of the density on a bond between two like atoms of a non-metal or metalloid to those atoms.", "Electrons between the atoms, as in an electride, count as an atom's unless the density has a maximum there.", "The remaining notes are on the crystal's structure and ground state.", "r²SCAN+U+rVV10 can choose the wrong magnetic order, or give one to a crystal that really has none."], "caution": "The crystal's structure or ground state is in some doubt; see the notes after the results.", "structure": {"cell": {"a": 6.825, "b": 11.814, "c": 12.773, "beta": 100.31}, "sites": [["K", "2a", 0, 0, 0], ["Mn", "2d", 0, 0.5, 0.5], ["Mn", "4g", 0, 0.3333, 0], ["Mn", "4h", 0, 0.166, 0.5], ["Br", "4i", 0.1256, 0, 0.3799], ["Br", "4i", 0.3508, 0, 0.873], ["Br", "8j", 0.1279, 0.3337, 0.3831], ["Br", "8j", 0.2388, 0.1967, 0.1272]], "relaxed_in": "r²SCAN+U+rVV10 (U = 1.7 eV on Mn)", "starting_structure": "a calculated one from the Alexandria database"}, "values": {"mean_charges_e": {"K": 0.82, "Mn": 1.36, "Br": -0.64}, "charges_of_unlike_sites_e": {"Br1": -0.68, "Br2": -0.6, "Br3": -0.67, "Br4": -0.6}, "mean_basin_volumes_Å3": {"K": 19.6, "Mn": 12.1, "Br": 35.4}}, "ground_state": {"method": "r²SCAN+U+rVV10", "program": "our DFT code", "energy_above_hull_meV_per_atom": 49, "magnetic_order": "ferromagnetic", "kind_of_order_is_decided_in_this_method": false}, "notes_on_the_results": {"notes": ["The remaining notes are on the crystal's structure and ground state.", "The magnetic order is undecided, since the lowest states are too close to rank with confidence.", "The ground state's Fermi level lies about 0.1 eV below a gap of about 3.3 eV, with 1 hole between them for every 18 atoms.", "The crystal comes out as a metal with its U, which suits insulators: a U favours moments, and an order of charges or orbitals that would open a gap can be missed."]}, "run_times": {"this_property": ["Our DFT code, r²SCAN+U+rVV10 single point with Bader charges (18 atoms, 192 k-points, spin-polarised): 85 s on 16 vCPUs (AMD EPYC)."]}}